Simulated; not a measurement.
{"formula": "CuGa2Cl8", "space_group": "P2_1/c", "property": "magnetic ordering temperature, exchange couplings and magnons", "method": {"name": "r²SCAN+U+rVV10 (U = 3 eV on Cu) fit to collinear orders' energies, with a classical Monte Carlo", "program": "The DFT code and UppASD 6.0.2", "known_error": "Our tests had too few crystals with such spins to give its error."}, "notes": ["These values belong to the calculated collinear order, which may well not be the real one, and another order would have others.", "The couplings are from the energies of collinear orders, with the relaxed crystal held. 13 runs were made, in cells of up to 44 atoms. The k-meshes have 8 to 16 points.", "Without a U, this fit gave KCuF₃ five times its measured temperature, so with spins on Cu its temperatures may be far too high.", "The Curie–Weiss temperature is much rougher than an ordering temperature, and can have the wrong sign where couplings compete.", "A coupling's neighbours are the number of such pairs that an atom of its first site has, on average.", "With the same couplings, quantum spins S would have mean-field and Curie–Weiss temperatures (S + 1)/S times as large as these classical ones.", "With a U the couplings and magnons may still be too strong. Classical spins order too low, which can hide that in the temperature.", "The remaining notes are on the crystal's structure and ground state.", "In our tests on five chlorides and bromides, the gap in r²SCAN with a U was up to 1.5 eV too narrow.", "r²SCAN+U+rVV10 can choose the wrong magnetic order, or give one to a crystal that really has none."], "caution": "The crystal's structure or ground state is in some doubt; see the notes after the results.", "values": {"curie_temperature_K": 0.73, "mean_field_temperature_K": 1.0, "curie_weiss_temperature_K": 1.0, "model_keeps_the_order": true, "magnon_bandwidth_meV": 0.85, "spin_wave_stiffness_meV_Å2": 3.5, "exchange_stiffness_pJ_per_m": 0.01, "mean_spins_with_what_they_induce_μB": {"Cu": 1.0}, "chief_couplings": [{"pair": "Cu–Cu", "distance_Å": 6.35, "neighbours": 2, "J_meV": 0.02}, {"pair": "Cu–Cu", "distance_Å": 7.03, "neighbours": 4, "J_meV": 0.04}, {"pair": "Cu–Cu", "distance_Å": 7.35, "neighbours": 2, "J_meV": 0.04}, {"pair": "Cu–Cu", "distance_Å": 9.26, "neighbours": 4, "J_meV": 0.0}]}, "structure": {"cell": {"a": 6.352, "b": 7.347, "c": 11.996, "beta": 93.04}, "sites": [["Cu", "2a", 0, 0, 0], ["Ga", "4e", 0.1891, 0.2371, 0.6919], ["Cl", "4e", 0.1332, 0.7314, 0.3936], ["Cl", "4e", 0.1717, 0.2265, 0.3692], ["Cl", "4e", 0.3048, 0.0044, 0.1145], ["Cl", "4e", 0.3539, 0.006, 0.6369]], "relaxed_in": "r²SCAN+U+rVV10 (U = 3 eV on Cu)", "starting_structure": "a measured one from the Crystallography Open Database"}, "ground_state": {"method": "r²SCAN+U+rVV10", "program": "dft", "energy_above_hull_meV_per_atom": 0, "magnetic_order": "ferromagnetic", "kind_of_order_is_decided_in_this_method": false}, "notes_on_the_results": {"notes": ["They are fitted to E = −Σ J e·e over pairs of unit vectors, so a positive J favours parallel spins. There are 4 couplings, out to 9.3 Å, which take in those of longer bonds. The fit misses the energies by 0.00 meV per spin, where those energies span 0.20 meV per spin.", "All of one atom's couplings add up to: Cu +0.26 meV.", "In the model this order is stable against every small turn, so no spiral, canting or other order lies lower.", "The magnons are from linear spin-wave theory without anisotropy. Their stiffness is the geometric mean of three principal values that run from 1.4 to 6.5 meV Å².", "The remaining notes are on the crystal's structure and ground state.", "Its volume ends 6% smaller than in the measured structure from which it began. The calculation leaves out thermal and zero-point expansion.", "The magnetic order is undecided, since the lowest states are too close to rank with confidence."]}, "run_times": {"this_property": ["r²SCAN+U+rVV10 single point, 13 runs (spin-polarised): from 10 s (22 atoms, 16 k-points) to 48 s (44 atoms, 12 k-points) on 16 vCPUs, summing to 5.6 min.", "UppASD, classical Heisenberg Monte Carlo temperature scan with the model's ground state and spin waves (2 spins and 12 couplings per cell, supercells of some thousands of spins): 33 s on 16 vCPUs (AMD EPYC).", "Together these used 99 vCPU-minutes."]}}